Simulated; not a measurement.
{"formula": "Cs3IF2", "space_group": "Immm", "property": "refractive index and optical absorption", "method": {"name": "r²SCAN+rVV10 by independent particles, moved to HSE06's gap, without excitons, local fields, phonons or spin–orbit coupling", "program": "dft", "known_error": "In our tests on 54 crystals with direct gaps over 1.2 eV, it missed the refractive index measured below the gap by 3% on average, while Abbe numbers were about a quarter too high, and absorption near the edge was often only half the measured."}, "notes": ["If p, d or f levels of I form a band edge, spin–orbit coupling mixes them, which can shrink the spread between polarisations.", "The onsets rest on HSE06's gap, which is too narrow in such halides, and leave out excitons, which lower a real edge and so take back part of that error. In our tests on five, that gap lay from 1.5 eV under the measured edge of absorption to 0.3 above it.", "The remaining notes are on the crystal's structure and ground state.", "The gap of a halide in r²SCAN+rVV10 is typically 25 to 35% too narrow, by our tests.", "With spin–orbit coupling a gap in r²SCAN+rVV10 is usually too narrow, so it needn't be nearer the real one than the gap without."], "caution": "Some of these results are doubtful; see the notes after them.", "values": {"refractive_index_at_long_wavelengths": 1.63, "electronic_permittivity": 2.66, "refractive_index_at_589_nm": 1.66, "refractive_index_at_589_nm_by_polarisation": {"along a": 1.66, "along b": 1.66, "along c": 1.64}, "birefringence_at_long_wavelengths": 0.018, "birefringence_at_589_nm": 0.02, "abbe_number": 37, "onset_of_direct_absorption_at_1_per_μm_eV": 5.39, "onset_above_band_gap_eV": 0.11, "onset_of_direct_absorption_at_10_per_μm_eV": 5.97, "direct_absorption_at_589_nm_per_μm": 0, "efficiency_of_an_ideal_solar_cell_0.5_μm_thick_by_direct_absorption_percent": 0.0}, "structure": {"cell": {"a": 5.105, "b": 5.873, "c": 14.582}, "sites": [["Cs", "2a", 0, 0, 0], ["Cs", "4j", 0.5, 0, 0.284], ["I", "2c", 0.5, 0.5, 0], ["F", "4i", 0, 0, 0.1936]], "relaxed_in": "r²SCAN+rVV10", "starting_structure": "a calculated one from the Alexandria database"}, "ground_state": {"method": "r²SCAN+rVV10", "program": "dft", "energy_above_hull_meV_per_atom": 24, "magnetic_order": "none"}, "notes_on_the_results": {"notes": ["Every transition is moved up by 0.58 eV, which makes the least direct gap 5.27 eV, as in HSE06. That is also its band gap.", "The transition across r²SCAN+rVV10's least direct gap, at Γ, is allowed: its Kane energy 2|p|²/m is 1.20 eV, as a mean over polarisations (3.6 along a, 0.00 along b and 0.00 along c). Another strong transition lies only 0.10 eV higher, and isn't counted.", "Some polarisation reaches 1 per μm at 5.31 eV, and at 5.48 eV all of them do, a spread of 0.17 eV. By axis, it is first reached at 5.31 eV along a, 5.38 eV along b and 5.48 eV along c.", "Up to 12 eV, the mean ε₂, smoothed by 0.1 eV, has peaks of 2.7 at 7.1 eV, 2.6 at 7.5 eV and 2.5 at 8.5 eV.", "Spin–orbit coupling, which is left out, narrows the least direct gap by 0.29 eV, and may move the onsets by as much."]}, "run_times": {"this_property": ["HSE06 single point with band energies (6 atoms, 32 k-points, bands at 3 k-points): 7 s on 16 vCPUs (Intel Xeon).", "r²SCAN+rVV10 single point with independent-particle optics (6 atoms, 72 k-points, 67 bands, k·p interpolation between the k-points): 23 s on 4 vCPUs (Intel Xeon).", "r²SCAN+rVV10 single point with independent-particle optics (6 atoms, 72 k-points, 1 k-point for the optics, 21 empty bands): 17 s on 4 vCPUs (Intel Xeon).", "Together these used 4.5 vCPU-minutes."]}}